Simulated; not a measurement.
{"series": "The ions of ZrMe₂₋ₙ(OMe)ₙ, in the gas", "what_changes": "the number of Me ligands that OMe replaces, n", "about": "These values are gathered from the members' own records, and the series may have further members that aren't given here. A pair of members is compared in the methods that have both. The methods disagree on it if two put it in opposite orders, each by more than any stated margin, and it's otherwise too close to tell if one is within that margin. Signs are counted likewise. A percentage is null where the mean size is within the margin. Agreement between methods doesn't show that they're right.", "quantities": [{"quantity": "the vertical ionisation energy, in eV", "methods_and_checks": ["Single points in PySCF, in a triple-zeta basis with diffuse functions (quadruple zeta for CCSD(T)), on ωB97X-D3(BJ) structures, with a shared spin–orbit shift and, unless the value is vertical, zero-point energy. A member may never have been made. The check that follows covers only the members that are marked as within it. On 24 measured vertical ionisation energies of transition metals' compounds (d⁰ and d¹⁰ halides and oxides, metallocenes and two carbonyls), ωB97M-V is off by a mean of 0.22 eV (2.3%), which passes the limit of 5% that was set beforehand, as do its trends."], "members": [{"member": "ZrMe2", "note": "The singlet of ZrMe2 lies too close to its triplet to be sure of its spin.", "ωB97M-V": 6.28, "PBE0-D3(BJ)": 6.37, "r²SCAN-D4": 6.39, "B2GP-PLYP-D3(BJ)": 6.3, "CCSD(T)": 6.34}, {"member": "ZrMe(OMe)", "note": "The methods disagree on the spin of ZrMe(OMe): the singlet is lower in ωB97M-V, by up to 0.04 eV. The relaxed ZrMe(OMe) is taken as the triplet in every method.", "ωB97M-V": 6.14, "PBE0-D3(BJ)": 6.23, "r²SCAN-D4": 6.22, "B2GP-PLYP-D3(BJ)": 6.16, "CCSD(T)": 6.2}, {"member": "Zr(OMe)2", "note": "The methods disagree on the spin of Zr(OMe)2: the triplet is lower in PBE0-D3(BJ) and r²SCAN-D4, by up to 0.05 eV. The relaxed Zr(OMe)2 is taken as the singlet in every method. In ωB97M-V, Zr(OMe)2 is a mixture of spins (⟨S²⟩ is 0.52, against 0.00 for a pure singlet), and no energy is corrected for that.", "ωB97M-V": 5.98, "PBE0-D3(BJ)": 5.9, "r²SCAN-D4": 5.86, "B2GP-PLYP-D3(BJ)": 5.9, "CCSD(T)": 6.04}], "agreement": {"margin": 0.05, "all methods": {"on_each_member's_sign": {"agree": 3, "disagree": 0}, "on_each_pair's_order": {"agree": 3, "disagree": 0}}, "PBE0-D3(BJ) against ωB97M-V": {"on_each_member's_sign": {"agree": 3, "disagree": 0}, "on_each_pair's_order": {"agree": 3, "disagree": 0}, "mean_difference": 0.0333, "mean_absolute_difference_as_percent_of_the_mean_size": 1.4, "mean_absolute_difference_in_changes_between_members_as_percent_of_their_mean_size": 56.7}, "r²SCAN-D4 against ωB97M-V": {"on_each_member's_sign": {"agree": 3, "disagree": 0}, "on_each_pair's_order": {"agree": 3, "disagree": 0}, "mean_difference": 0.0233, "mean_absolute_difference_as_percent_of_the_mean_size": 1.7, "mean_absolute_difference_in_changes_between_members_as_percent_of_their_mean_size": 76.7}, "B2GP-PLYP-D3(BJ) against ωB97M-V": {"on_each_member's_sign": {"agree": 3, "disagree": 0}, "on_each_pair's_order": {"agree": 3, "disagree": 0}, "mean_difference": -0.0133, "mean_absolute_difference_as_percent_of_the_mean_size": 0.7, "mean_absolute_difference_in_changes_between_members_as_percent_of_their_mean_size": 33.3}, "CCSD(T) against ωB97M-V": {"on_each_member's_sign": {"agree": 3, "disagree": 0}, "on_each_pair's_order": {"agree": 3, "disagree": 0}, "mean_difference": 0.06, "mean_absolute_difference_as_percent_of_the_mean_size": 1.0, "mean_absolute_difference_in_changes_between_members_as_percent_of_their_mean_size": 0.0}}}, {"quantity": "the adiabatic ionisation energy, in eV", "methods_and_checks": ["Single points in PySCF, in a triple-zeta basis with diffuse functions (quadruple zeta for CCSD(T)), on ωB97X-D3(BJ) structures, with a shared spin–orbit shift and, unless the value is vertical, zero-point energy. A member may never have been made. Each ion has the lowest form that any start reached. Other isomers weren't searched for, and may lie lower. The check that follows covers only the members that are marked as within it. On 23 measured adiabatic ionisation energies of transition metals' compounds (small oxides, carbonyls, Cp compounds and three monofluorides), ωB97M-V is off by a mean of 0.22 eV (2.9%), which passes the limit of 5% that was set beforehand, as do its trends."], "members": [{"member": "ZrMe2", "note": "The singlet of ZrMe2 lies too close to its triplet to be sure of its spin.", "ωB97M-V": 6.12, "PBE0-D3(BJ)": 6.19, "r²SCAN-D4": 6.22, "B2GP-PLYP-D3(BJ)": 6.12, "CCSD(T)": 6.17}, {"member": "ZrMe(OMe)", "note": "The methods disagree on the spin of ZrMe(OMe): the singlet is lower in ωB97M-V, by up to 0.04 eV. The relaxed ZrMe(OMe) is taken as the triplet in every method.", "ωB97M-V": 5.83, "PBE0-D3(BJ)": 5.87, "r²SCAN-D4": 5.85, "B2GP-PLYP-D3(BJ)": 5.78, "CCSD(T)": 5.84}, {"member": "Zr(OMe)2", "note": "The methods disagree on the spin of Zr(OMe)2: the triplet is lower in PBE0-D3(BJ) and r²SCAN-D4, by up to 0.05 eV. The relaxed Zr(OMe)2 is taken as the singlet in every method. In ωB97M-V, Zr(OMe)2 is a mixture of spins (⟨S²⟩ is 0.52, against 0.00 for a pure singlet), and no energy is corrected for that.", "ωB97M-V": 5.78, "PBE0-D3(BJ)": 5.68, "r²SCAN-D4": 5.64, "B2GP-PLYP-D3(BJ)": 5.66, "CCSD(T)": 5.81}], "agreement": {"margin": 0.05, "all methods": {"on_each_member's_sign": {"agree": 3, "disagree": 0}, "on_each_pair's_order": {"agree": 2, "disagree": 0, "too_close_to_tell": 1}}, "PBE0-D3(BJ) against ωB97M-V": {"on_each_member's_sign": {"agree": 3, "disagree": 0}, "on_each_pair's_order": {"agree": 2, "disagree": 0, "too_close_to_tell": 1}, "mean_difference": 0.00333, "mean_absolute_difference_as_percent_of_the_mean_size": 1.2, "mean_absolute_difference_in_changes_between_members_as_percent_of_their_mean_size": 50.0}, "r²SCAN-D4 against ωB97M-V": {"on_each_member's_sign": {"agree": 3, "disagree": 0}, "on_each_pair's_order": {"agree": 2, "disagree": 0, "too_close_to_tell": 1}, "mean_difference": -0.00667, "mean_absolute_difference_as_percent_of_the_mean_size": 1.5, "mean_absolute_difference_in_changes_between_members_as_percent_of_their_mean_size": 70.6}, "B2GP-PLYP-D3(BJ) against ωB97M-V": {"on_each_member's_sign": {"agree": 3, "disagree": 0}, "on_each_pair's_order": {"agree": 2, "disagree": 0, "too_close_to_tell": 1}, "mean_difference": -0.0567, "mean_absolute_difference_as_percent_of_the_mean_size": 1.0, "mean_absolute_difference_in_changes_between_members_as_percent_of_their_mean_size": 35.3}, "CCSD(T) against ωB97M-V": {"on_each_member's_sign": {"agree": 3, "disagree": 0}, "on_each_pair's_order": {"agree": 2, "disagree": 0, "too_close_to_tell": 1}, "mean_difference": 0.03, "mean_absolute_difference_as_percent_of_the_mean_size": 0.5, "mean_absolute_difference_in_changes_between_members_as_percent_of_their_mean_size": 11.8}}}, {"quantity": "the adiabatic electron affinity, in eV", "methods_and_checks": ["Single points in PySCF, in a triple-zeta basis with diffuse functions (quadruple zeta for CCSD(T)), on ωB97X-D3(BJ) structures, with a shared spin–orbit shift and, unless the value is vertical, zero-point energy. A member may never have been made. Each ion has the lowest form that any start reached. Other isomers weren't searched for, and may lie lower. The check that follows covers only the members that are marked as within it. On 36 measured adiabatic electron affinities of transition metals' compounds (mostly oxides and carbonyls, with only two halides), ωB97M-V is off by a mean of 0.20 eV (9.8%), which passes the limit of 12% that was set beforehand, as do its trends."], "members": [{"member": "ZrMe2", "note": "The singlet of ZrMe2 lies too close to its triplet to be sure of its spin. In the reference determinant of B2GP-PLYP-D3(BJ), ZrMe2⁻ is a mixture of spins (⟨S²⟩ is 1.11, against 0.75 for a pure doublet), which makes B2GP-PLYP-D3(BJ) less sure.", "ωB97M-V": 0.72, "PBE0-D3(BJ)": 0.56, "r²SCAN-D4": 0.56, "B2GP-PLYP-D3(BJ)": 0.62, "CCSD(T)": 0.89}, {"member": "ZrMe(OMe)", "note": "The methods disagree on the spin of ZrMe(OMe): the singlet is lower in ωB97M-V, by up to 0.04 eV. The relaxed ZrMe(OMe) is taken as the triplet in every method. In the reference determinant of B2GP-PLYP-D3(BJ), ZrMe(OMe)⁻ is a mixture of spins (⟨S²⟩ is 0.96, against 0.75 for a pure doublet), which makes B2GP-PLYP-D3(BJ) less sure.", "ωB97M-V": 0.69, "PBE0-D3(BJ)": 0.53, "r²SCAN-D4": 0.52, "B2GP-PLYP-D3(BJ)": 0.61, "CCSD(T)": 0.82}, {"member": "Zr(OMe)2", "note": "The methods disagree on the spin of Zr(OMe)2: the triplet is lower in PBE0-D3(BJ) and r²SCAN-D4, by up to 0.05 eV. The relaxed Zr(OMe)2 is taken as the singlet in every method. In ωB97M-V, Zr(OMe)2 is a mixture of spins (⟨S²⟩ is 0.52, against 0.00 for a pure singlet), and no energy is corrected for that.", "ωB97M-V": 0.63, "PBE0-D3(BJ)": 0.57, "r²SCAN-D4": 0.54, "B2GP-PLYP-D3(BJ)": 0.65, "CCSD(T)": 0.69}], "agreement": {"margin": 0.05, "all methods": {"on_each_member's_sign": {"agree": 3, "disagree": 0}, "on_each_pair's_order": {"agree": 0, "disagree": 0, "too_close_to_tell": 3}}, "PBE0-D3(BJ) against ωB97M-V": {"on_each_member's_sign": {"agree": 3, "disagree": 0}, "on_each_pair's_order": {"agree": 0, "disagree": 0, "too_close_to_tell": 3}, "mean_difference": -0.127, "mean_absolute_difference_as_percent_of_the_mean_size": 18.6, "mean_absolute_difference_in_changes_between_members_as_percent_of_their_mean_size": 111.1}, "r²SCAN-D4 against ωB97M-V": {"on_each_member's_sign": {"agree": 3, "disagree": 0}, "on_each_pair's_order": {"agree": 0, "disagree": 0, "too_close_to_tell": 3}, "mean_difference": -0.14, "mean_absolute_difference_as_percent_of_the_mean_size": 20.6, "mean_absolute_difference_in_changes_between_members_as_percent_of_their_mean_size": 88.9}, "B2GP-PLYP-D3(BJ) against ωB97M-V": {"on_each_member's_sign": {"agree": 3, "disagree": 0}, "on_each_pair's_order": {"agree": 0, "disagree": 0, "too_close_to_tell": 3}, "mean_difference": -0.0533, "mean_absolute_difference_as_percent_of_the_mean_size": 9.8, "mean_absolute_difference_in_changes_between_members_as_percent_of_their_mean_size": 133.3}, "CCSD(T) against ωB97M-V": {"on_each_member's_sign": {"agree": 3, "disagree": 0}, "on_each_pair's_order": {"agree": 2, "disagree": 0, "too_close_to_tell": 1}, "mean_difference": 0.12, "mean_absolute_difference_as_percent_of_the_mean_size": 17.6, "mean_absolute_difference_in_changes_between_members_as_percent_of_their_mean_size": 122.2}}}, {"quantity": "the peak of the total cross section for ionisation by electrons, in Å²", "methods_and_checks": ["The binary-encounter-Bethe (BEB) model, on PySCF's Hartree–Fock orbitals with its threshold moved to DFT's ionisation energy, or on G₀W₀'s levels from ωB97X-D3(BJ). Both have core potentials beyond Ne. On 1 measured peak cross section of a transition metal's compound, BEB on Hartree–Fock's levels is off by 0.30 Å² (2.0%), but that is too few to judge."], "members": [{"member": "ZrMe2", "note": "The singlet of ZrMe2 lies too close to its triplet to be sure of its spin.", "BEB on Hartree–Fock's levels": 12.6, "BEB on G₀W₀'s levels": 13.8}, {"member": "ZrMe(OMe)", "note": "The methods disagree on the spin of ZrMe(OMe): the singlet is lower in ωB97M-V, by up to 0.04 eV. The relaxed ZrMe(OMe) is taken as the triplet in every method.", "BEB on Hartree–Fock's levels": 13.3, "BEB on G₀W₀'s levels": 14.9}, {"member": "Zr(OMe)2", "note": "The methods disagree on the spin of Zr(OMe)2: the triplet is lower in PBE0-D3(BJ) and r²SCAN-D4, by up to 0.05 eV. The relaxed Zr(OMe)2 is taken as the singlet in every method. In ωB97M-V, Zr(OMe)2 is a mixture of spins (⟨S²⟩ is 0.52, against 0.00 for a pure singlet), and no energy is corrected for that.", "BEB on Hartree–Fock's levels": 14.2, "BEB on G₀W₀'s levels": 16.0}], "agreement": {"BEB on G₀W₀'s levels against BEB on Hartree–Fock's levels": {"on_each_member's_sign": {"agree": 3, "disagree": 0}, "on_each_pair's_order": {"agree": 3, "disagree": 0}, "mean_difference": 1.53, "mean_absolute_difference_as_percent_of_the_mean_size": 11.5, "mean_absolute_difference_in_changes_between_members_as_percent_of_their_mean_size": 37.5}}}, {"quantity": "the mean static electronic polarisability, in Å³", "methods_and_checks": ["ωB97M-V without its VV10 term, in PySCF, with all electrons in x2c-TZVPPall and diffuse functions. The polarisability is the electronic part alone, from the dipole in small static fields. The check that follows covers only the members that are marked as within it. On 16 measured polarisabilities (of hydrides, halides, three metallocenes and OsO4), ωB97M-V is off by a mean of 0.31 Å³ (3.6%), which passes the limit of 6% that was set beforehand, as do its trends."], "members": [{"member": "ZrMe2", "note": "The singlet of ZrMe2 lies too close to its triplet to be sure of its spin.", "ωB97M-V": 16.7}, {"member": "ZrMe(OMe)", "note": "The methods disagree on the spin of ZrMe(OMe): the singlet is lower in ωB97M-V, by up to 0.04 eV. The relaxed ZrMe(OMe) is taken as the triplet in every method.", "ωB97M-V": 17.6}, {"member": "Zr(OMe)2", "note": "The methods disagree on the spin of Zr(OMe)2: the triplet is lower in PBE0-D3(BJ) and r²SCAN-D4, by up to 0.05 eV. The relaxed Zr(OMe)2 is taken as the singlet in every method. In ωB97M-V, Zr(OMe)2 is a mixture of spins (⟨S²⟩ is 0.52, against 0.00 for a pure singlet), and no energy is corrected for that.", "ωB97M-V": 18.2}]}]}